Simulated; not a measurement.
{"material": "amorphous Al₀.₉Si₀.₁O₁.₅₅ on SiGe", "family": "amorphous insulators on silicon, germanium and other cubic channels", "design": {"channel": "SiGe", "host": "Al", "guest": "Si", "share": 0.1, "nitrogen": 0}, "what": "one periodic stack of amorphous Al₀.₉Si₀.₁O₁.₅₅ and SiGe(001), with two interfaces", "formula": "Al50Ge44O103Si50", "method": "A stack is periodic, with two abrupt interfaces on SiGe(001), and has no native oxide, interlayer, hydrogen or fixed charge. The insulator has just enough extra anions to take the electrons of the faces' cut bonds. The channel is an unstrained, ordered cell of eight atoms, and not a random alloy. The insulator was melted and quenched between the faces by the learned potential PET-MAD, with every mass set to 25 u, under restraints that keep the channel whole, its back bonds free of anions, the anions apart and the film unpolarised. Then r²SCAN relaxed it for up to about eight steps at one k-point, with the channel's inner planes held, and lined up the two sides by the potentials at their atoms. The insulator's edges are medians over 6 cells of the glass alone, which PET-MAD quenched and r²SCAN relaxed. They are from PBE0 with 1/ε∞ of exact exchange, in one snapshot of PET-MAD's zero-point and 300 K vibrations. The channel's edges are HSE06's at r²SCAN's lattice, with the valence edge raised as spin–orbit coupling raises r²SCAN's. The code is our DFT code, but for the channel's lattice and spin–orbit shift and the glass's ε∞, which are VASP's.", "check_against_measurements": {"summary": "This method failed its check, against internal photoemission from one group on 12 channels and photoemission from seven groups on silicon. Between channels, a change in the insulator's conduction edge over the channel's valence edge was 0.68 eV off (root mean square), where 0.5 was allowed and predicting no change gives 0.70. A change of insulator was 0.69 eV off for electrons, against 0.64, and 0.87 for holes, against 0.92. Without silica, both were about twice as far off as predicting no change. Against internal photoemission, the conduction edges of insulators other than silica lay 0.5 eV too low on silicon, on average, and 0.5 eV too high on germanium. Barriers for holes were 0.7 eV too high on average, and Al₂O₃'s and HfO₂'s on silicon 0.9 to 2.3 eV too high. Nine of the alloy channels weren't compared, SiGe among them. The channel's gap, which the barrier for electrons subtracts, is unchecked, as are the density, the permittivity and the bonds.", "properties": {}}, "caveats": ["The potential feels no long-range field, and it sets where the ions near the interface end up, and so the interface's dipole. Melting eight pairs again in r²SCAN moved their mean barriers by up to 0.7 eV, and the standard errors leave that out.", "A stack has a gap if r²SCAN gives it over 0.3 eV at its one k-point. The others are averaged in, and the mean is unsound if they are the majority.", "By our own rule, a cell is partly crystallised if its cations' strongest Bragg peak is over half a perfect crystal's. Glassy ones have 0.15 to 0.4 of it, and some lie between.", "The hybrid's gaps of these glasses can miss those of real films by about 2 eV either way. Silica's is 9.9 eV against a measured 8.9 (Afanas'ev and Stesmans, 2000)."], "this_stack": {"electron_barrier_ev": 1.889, "hole_barrier_ev": 4.731, "r2scan_gap_at_one_k_point_ev": 1.058}, "mean_of_all_stacks": {"electron_barrier_ev": 2.174, "hole_barrier_ev": 4.445, "percent_with_a_gap": 80.0}, "partly_crystallised": false, "strongest_bragg_peak_of_the_cations": 0.246, "mean_atom_of_the_channel_faces": {"bonds_to_insulator_anions": 2.0, "bonds_to_insulator_cations": 0.062, "bonds_along_the_face": 0.0, "share_with_under_four_bonds": 0.0}, "largest_force_left_ev_angstrom": 0.115, "quench_ps": 14.1, "structure_from_learned_potential": {"lattice_angstrom": [[11.106, 0.0, 0.0], [0.0, 11.106, 0.0], [0.0, 0.0, 31.098]], "sites_fractional": [["Si", 0.0169, 0.0139, 0.4451], ["Ge", 0.2341, 0.2256, 0.4527], ["Si", 0.987, 0.4935, 0.4519], ["Ge", 0.2682, 0.7713, 0.4369], ["Si", 0.4796, 0.9803, 0.4431], ["Ge", 0.7627, 0.3021, 0.4504], ["Si", 0.5318, 0.5294, 0.4449], ["Ge", 0.7378, 0.7465, 0.4524], ["Si", 0.1197, 0.3759, 0.408], ["Ge", 0.3832, 0.1328, 0.4028], ["Si", 0.1158, 0.8796, 0.3979], ["Ge", 0.3858, 0.623, 0.3999], ["Si", 0.6252, 0.3899, 0.3989], ["Ge", 0.8739, 0.1335, 0.4071], ["Si", 0.623, 0.8749, 0.4026], ["Ge", 0.8836, 0.6327, 0.4057], ["Si", 0.003, 0.2528, 0.3598], ["Ge", 0.2505, 0.0066, 0.3573], ["Si", 0.0014, 0.7483, 0.3568], ["Ge", 0.2454, 0.497, 0.3599], ["Si", 0.5066, 0.2542, 0.3577], ["Ge", 0.7474, 0.0053, 0.3599], ["Si", 0.507, 0.7511, 0.3562], ["Ge", 0.7564, 0.511, 0.3571], ["Si", 0.1223, 0.125, 0.3125], ["Ge", 0.3778, 0.375, 0.3125], ["Si", 0.1223, 0.625, 0.3125], ["Ge", 0.3778, 0.875, 0.3125], ["Si", 0.6223, 0.125, 0.3125], ["Ge", 0.8778, 0.375, 0.3125], ["Si", 0.6223, 0.625, 0.3125], ["Ge", 0.8778, 0.875, 0.3125], ["Si", 0.0027, 0.0, 0.2678], ["Ge", 0.2472, 0.25, 0.2678], ["Si", 0.0027, 0.5, 0.2678], ["Ge", 0.2472, 0.75, 0.2678], ["Si", 0.5027, 0.0, 0.2678], ["Ge", 0.7472, 0.25, 0.2678], ["Si", 0.5027, 0.5, 0.2678], ["Ge", 0.7472, 0.75, 0.2678], ["Si", 0.1223, 0.375, 0.2232], ["Ge", 0.3778, 0.125, 0.2232], ["Si", 0.1223, 0.875, 0.2232], ["Ge", 0.3778, 0.625, 0.2232], ["Si", 0.6223, 0.375, 0.2232], ["Ge", 0.8778, 0.125, 0.2232], ["Si", 0.6223, 0.875, 0.2232], ["Ge", 0.8778, 0.625, 0.2232], ["Si", 0.0027, 0.25, 0.1786], ["Ge", 0.2472, 0.0, 0.1786], ["Si", 0.0027, 0.75, 0.1786], ["Ge", 0.2472, 0.5, 0.1786], ["Si", 0.5027, 0.25, 0.1786], ["Ge", 0.7472, 0.0, 0.1786], ["Si", 0.5027, 0.75, 0.1786], ["Ge", 0.7472, 0.5, 0.1786], ["Si", 0.1223, 0.125, 0.1339], ["Ge", 0.3778, 0.375, 0.1339], ["Si", 0.1223, 0.625, 0.1339], ["Ge", 0.3778, 0.875, 0.1339], ["Si", 0.6223, 0.125, 0.1339], ["Ge", 0.8778, 0.375, 0.1339], ["Si", 0.6223, 0.625, 0.1339], ["Ge", 0.8778, 0.875, 0.1339], ["Si", 0.004, 0.0023, 0.0892], ["Ge", 0.2446, 0.2537, 0.0886], ["Si", 0.0006, 0.4975, 0.0893], ["Ge", 0.2501, 0.7501, 0.0887], ["Si", 0.5024, 0.0022, 0.0889], ["Ge", 0.7546, 0.2496, 0.0876], ["Si", 0.4984, 0.5043, 0.0886], ["Ge", 0.7475, 0.7514, 0.09], ["Si", 0.1188, 0.3763, 0.0426], ["Ge", 0.3867, 0.14, 0.0454], ["Si", 0.1244, 0.8782, 0.0456], ["Ge", 0.3803, 0.6327, 0.0415], ["Si", 0.626, 0.3832, 0.0467], ["Ge", 0.8953, 0.1283, 0.0412], ["Si", 0.6253, 0.8764, 0.0453], ["Ge", 0.8784, 0.6268, 0.0471], ["Si", 0.0385, 0.2296, 0.9934], ["Ge", 0.2541, 0.0149, 0.0028], ["Si", 0.0129, 0.7397, 0.005], ["Ge", 0.2202, 0.53, 0.0004], ["Si", 0.5337, 0.2448, 0.0016], ["Ge", 0.7392, 0.0215, 0.0017], ["Si", 0.5227, 0.7445, 0.9988], ["Ge", 0.7301, 0.5259, 0.0015], ["Si", 0.2103, 0.6009, 0.8098], ["O", 0.7603, 0.2116, 0.6684], ["Al", 0.2906, 0.3458, 0.7715], ["O", 0.1874, 0.6998, 0.5646], ["O", 0.6335, 0.4075, 0.6577], ["Al", 0.8281, 0.7378, 0.5529], ["O", 0.965, 0.2643, 0.7144], ["O", 0.4351, 0.9342, 0.6379], ["O", 0.3713, 0.6152, 0.8166], ["Al", 0.4693, 0.4927, 0.8274], ["O", 0.2864, 0.2477, 0.7291], ["Al", 0.9097, 0.1444, 0.6799], ["Al", 0.5399, 0.9982, 0.8442], ["O", 0.9644, 0.4008, 0.7827], ["Al", 0.4828, 0.6415, 0.689], ["Al", 0.9118, 0.5838, 0.6617], ["O", 0.999, 0.5378, 0.7091], ["Al", 0.0095, 0.5353, 0.8596], ["Al", 0.0536, 0.9895, 0.8631], ["O", 0.4814, 0.8851, 0.8038], ["Al", 0.4625, 0.3094, 0.9022], ["O", 0.3031, 0.2694, 0.9032], ["Al", 0.0948, 0.9454, 0.6804], ["O", 0.8501, 0.0402, 0.5774], ["Al", 0.6627, 0.7199, 0.6384], ["O", 0.4167, 0.45, 0.8793], ["O", 0.3512, 0.8038, 0.8789], ["O", 0.241, 0.7166, 0.4899], ["O", 0.9876, 0.2017, 0.6329], ["Al", 0.3721, 0.7786, 0.8261], ["O", 0.9374, 0.0897, 0.8828], ["O", 0.1796, 0.9462, 0.5397], ["O", 0.3813, 0.421, 0.6111], ["Al", 0.8023, 0.9463, 0.7027], ["O", 0.7103, 0.2556, 0.7983], ["O", 0.7075, 0.9976, 0.6597], ["O", 0.8613, 0.3152, 0.5659], ["O", 0.2214, 0.5987, 0.6625], ["O", 0.5343, 0.0265, 0.488], ["O", 0.1465, 0.8365, 0.6415], ["O", 0.1049, 0.0408, 0.7374], ["O", 0.9678, 0.8216, 0.5644], ["Al", 0.5616, 0.4243, 0.7126], ["O", 0.0523, 0.1174, 0.5537], ["O", 0.8127, 0.604, 0.7662], ["O", 0.1733, 0.0912, 0.8736], ["O", 0.6314, 0.6248, 0.4606], ["Al", 0.5342, 0.4665, 0.6145], ["Si", 0.7638, 0.3574, 0.6746], ["O", 0.82, 0.5832, 0.5532], ["O", 0.9632, 0.6278, 0.9051], ["O", 0.9555, 0.1903, 0.7988], ["Al", 0.0753, 0.7497, 0.5999], ["O", 0.1624, 0.3594, 0.6617], ["O", 0.5557, 0.0092, 0.7226], ["O", 0.9814, 0.2737, 0.9492], ["O", 0.8832, 0.4224, 0.6542], ["O", 0.688, 0.3383, 0.5038], ["Al", 0.2428, 0.106, 0.7159], ["O", 0.6224, 0.132, 0.0013], ["O", 0.5083, 0.1587, 0.6426], ["Al", 0.1798, 0.5898, 0.5215], ["Si", 0.6923, 0.7856, 0.8764], ["O", 0.2166, 0.4857, 0.7756], ["O", 0.6182, 0.4493, 0.5657], ["Al", 0.2647, 0.4409, 0.8971], ["O", 0.2313, 0.2312, 0.5887], ["Al", 0.4872, 0.9691, 0.5368], ["Al", 0.8105, 0.5639, 0.9082], ["O", 0.7644, 0.025, 0.9471], ["Al", 0.7314, 0.9684, 0.603], ["Al", 0.9616, 0.5517, 0.7646], ["O", 0.8787, 0.405, 0.4698], ["O", 0.1277, 0.1049, 0.4524], ["O", 0.7005, 0.6743, 0.9085], ["O", 0.7917, 0.2782, 0.8824], ["O", 0.1159, 0.6485, 0.9872], ["O", 0.2174, 0.2548, 0.8125], ["Al", 0.8558, 0.2887, 0.7627], ["Si", 0.6952, 0.226, 0.8506], ["O", 0.504, 0.2945, 0.9546], ["O", 0.0495, 0.6114, 0.8076], ["O", 0.2539, 0.4634, 0.5348], ["O", 0.4626, 0.2893, 0.5446], ["Al", 0.4353, 0.9982, 0.7654], ["O", 0.7865, 0.474, 0.9523], ["O", 0.7596, 0.3817, 0.7264], ["Al", 0.9742, 0.0576, 0.7699], ["O", 0.1542, 0.1401, 0.9745], ["Si", 0.4692, 0.0514, 0.611], ["Al", 0.5506, 0.2536, 0.781], ["Al", 0.7983, 0.0159, 0.8947], ["O", 0.0729, 0.8658, 0.8932], ["O", 0.8437, 0.5242, 0.8529], ["O", 0.4667, 0.8241, 0.9612], ["Al", 0.939, 0.2508, 0.8967], ["O", 0.181, 0.0846, 0.6639], ["Al", 0.0607, 0.3023, 0.8145], ["Al", 0.1468, 0.2159, 0.6344], ["O", 0.0332, 0.9509, 0.8071], ["O", 0.7725, 0.6454, 0.6714], ["O", 0.615, 0.6352, 0.9887], ["O", 0.5407, 0.6175, 0.6327], ["Al", 0.2222, 0.7414, 0.6818], ["O", 0.1363, 0.827, 0.7211], ["O", 0.56, 0.2656, 0.8615], ["O", 0.4214, 0.8322, 0.5408], ["Al", 0.738, 0.591, 0.8167], ["O", 0.8242, 0.8594, 0.8853], ["Al", 0.7853, 0.4351, 0.5462], ["Al", 0.0071, 0.9648, 0.5414], ["Al", 0.6076, 0.1293, 0.6858], ["Al", 0.7225, 0.6862, 0.7257], ["O", 0.4866, 0.459, 0.4878], ["Al", 0.2409, 0.1321, 0.923], ["O", 0.3748, 0.7561, 0.699], ["O", 0.412, 0.0477, 0.8745], ["O", 0.8452, 0.0776, 0.7354], ["O", 0.2245, 0.7559, 0.7994], ["O", 0.3132, 0.0044, 0.9472], ["O", 0.5618, 0.2615, 0.7242], ["O", 0.9618, 0.9579, 0.4876], ["Al", 0.9251, 0.1815, 0.5793], ["O", 0.5861, 0.8873, 0.8848], ["O", 0.4193, 0.4824, 0.693], ["Si", 0.5552, 0.3777, 0.5238], ["O", 0.618, 0.4983, 0.8195], ["O", 0.6914, 0.0746, 0.8543], ["O", 0.6934, 0.7395, 0.8278], ["Al", 0.292, 0.4637, 0.6568], ["O", 0.7963, 0.8219, 0.7327], ["O", 0.2607, 0.2174, 0.5086], ["O", 0.3658, 0.8918, 0.4528], ["O", 0.9418, 0.983, 0.6728], ["O", 0.734, 0.8048, 0.5978], ["Al", 0.1623, 0.8947, 0.774], ["Al", 0.9574, 0.7858, 0.9132], ["O", 0.7677, 0.7932, 0.5045], ["Al", 0.4668, 0.8942, 0.69], ["O", 0.9353, 0.8047, 0.9682], ["O", 0.0292, 0.3587, 0.8668], ["O", 0.2433, 0.4705, 0.9496], ["O", 0.1827, 0.5359, 0.8602], ["O", 0.5894, 0.0104, 0.5802], ["Al", 0.27, 0.8146, 0.536], ["Al", 0.2187, 0.1073, 0.5487], ["O", 0.591, 0.7801, 0.6855], ["O", 0.0513, 0.56, 0.4909], ["O", 0.4414, 0.3718, 0.7883], ["O", 0.9887, 0.6411, 0.6215], ["Al", 0.2953, 0.1094, 0.8358], ["O", 0.4826, 0.1186, 0.8001], ["O", 0.2776, 0.9974, 0.7961], ["Al", 0.4144, 0.9004, 0.9147], ["Al", 0.3172, 0.342, 0.5596], ["Al", 0.0228, 0.3898, 0.6867], ["O", 0.3798, 0.0631, 0.5686], ["O", 0.3418, 0.9823, 0.7193], ["O", 0.5933, 0.5808, 0.7268]]}, "structure_after_r2scan": {"lattice_angstrom": [[11.106, 0.0, 0.0], [0.0, 11.106, 0.0], [0.0, 0.0, 31.098]], "sites_fractional": [["Si", 0.0118, 0.0049, 0.4439], ["Ge", 0.226, 0.2164, 0.4519], ["Si", 0.9815, 0.4857, 0.451], ["Ge", 0.2651, 0.7655, 0.436], ["Si", 0.4746, 0.9727, 0.4421], ["Ge", 0.761, 0.2954, 0.4468], ["Si", 0.5298, 0.5215, 0.4431], ["Ge", 0.7324, 0.7387, 0.4512], ["Si", 0.1159, 0.3691, 0.4079], ["Ge", 0.38, 0.1295, 0.4033], ["Si", 0.1143, 0.8739, 0.3975], ["Ge", 0.3827, 0.6186, 0.3998], ["Si", 0.6237, 0.3851, 0.3971], ["Ge", 0.87, 0.1265, 0.4066], ["Si", 0.6199, 0.8691, 0.4024], ["Ge", 0.8811, 0.6293, 0.406], ["Si", 0.9991, 0.2483, 0.3594], ["Ge", 0.2483, 0.0033, 0.3571], ["Si", 0.9986, 0.7453, 0.3562], ["Ge", 0.2422, 0.4931, 0.3594], ["Si", 0.5027, 0.2505, 0.357], ["Ge", 0.7437, 0.0007, 0.3591], ["Si", 0.5039, 0.7473, 0.3559], ["Ge", 0.7551, 0.509, 0.3564], ["Si", 0.1223, 0.125, 0.3125], ["Ge", 0.3778, 0.375, 0.3125], ["Si", 0.1223, 0.625, 0.3125], ["Ge", 0.3778, 0.875, 0.3125], ["Si", 0.6223, 0.125, 0.3125], ["Ge", 0.8778, 0.375, 0.3125], ["Si", 0.6223, 0.625, 0.3125], ["Ge", 0.8778, 0.875, 0.3125], ["Si", 0.0027, 0.0, 0.2678], ["Ge", 0.2472, 0.25, 0.2678], ["Si", 0.0027, 0.5, 0.2678], ["Ge", 0.2472, 0.75, 0.2678], ["Si", 0.5027, 0.0, 0.2678], ["Ge", 0.7472, 0.25, 0.2678], ["Si", 0.5027, 0.5, 0.2678], ["Ge", 0.7472, 0.75, 0.2678], ["Si", 0.1223, 0.375, 0.2232], ["Ge", 0.3778, 0.125, 0.2232], ["Si", 0.1223, 0.875, 0.2232], ["Ge", 0.3778, 0.625, 0.2232], ["Si", 0.6223, 0.375, 0.2232], ["Ge", 0.8778, 0.125, 0.2232], ["Si", 0.6223, 0.875, 0.2232], ["Ge", 0.8778, 0.625, 0.2232], ["Si", 0.0027, 0.25, 0.1786], ["Ge", 0.2472, 0.0, 0.1786], ["Si", 0.0027, 0.75, 0.1786], ["Ge", 0.2472, 0.5, 0.1786], ["Si", 0.5027, 0.25, 0.1786], ["Ge", 0.7472, 0.0, 0.1786], ["Si", 0.5027, 0.75, 0.1786], ["Ge", 0.7472, 0.5, 0.1786], ["Si", 0.1223, 0.125, 0.1339], ["Ge", 0.3778, 0.375, 0.1339], ["Si", 0.1223, 0.625, 0.1339], ["Ge", 0.3778, 0.875, 0.1339], ["Si", 0.6223, 0.125, 0.1339], ["Ge", 0.8778, 0.375, 0.1339], ["Si", 0.6223, 0.625, 0.1339], ["Ge", 0.8778, 0.875, 0.1339], ["Si", 0.0024, 0.0027, 0.0893], ["Ge", 0.2435, 0.2531, 0.0885], ["Si", 0.9986, 0.4975, 0.0892], ["Ge", 0.249, 0.7501, 0.0885], ["Si", 0.5017, 0.0021, 0.0889], ["Ge", 0.7513, 0.2516, 0.0875], ["Si", 0.4966, 0.5049, 0.0885], ["Ge", 0.7461, 0.7516, 0.0901], ["Si", 0.116, 0.3748, 0.042], ["Ge", 0.3833, 0.1366, 0.0446], ["Si", 0.1185, 0.8745, 0.0452], ["Ge", 0.3779, 0.6318, 0.0406], ["Si", 0.6204, 0.382, 0.0456], ["Ge", 0.8888, 0.1265, 0.0412], ["Si", 0.6219, 0.8748, 0.045], ["Ge", 0.8743, 0.6248, 0.0466], ["Si", 0.0301, 0.2281, 0.9941], ["Ge", 0.2467, 0.0111, 0.0038], ["Si", 0.0099, 0.735, 0.0042], ["Ge", 0.2183, 0.5262, 0.0001], ["Si", 0.5283, 0.2411, 0.0009], ["Ge", 0.7333, 0.0179, 0.0019], ["Si", 0.5203, 0.7444, 0.998], ["Ge", 0.7247, 0.5243, 0.001], ["Si", 0.2017, 0.5815, 0.8083], ["O", 0.7518, 0.1868, 0.6663], ["Al", 0.2822, 0.3238, 0.7706], ["O", 0.1845, 0.6807, 0.5634], ["O", 0.6247, 0.3824, 0.6549], ["Al", 0.8222, 0.717, 0.5506], ["O", 0.9558, 0.2393, 0.7128], ["O", 0.4214, 0.9125, 0.6366], ["O", 0.3618, 0.5963, 0.8158], ["Al", 0.4606, 0.473, 0.8255], ["O", 0.276, 0.2227, 0.7292], ["Al", 0.901, 0.1198, 0.6779], ["Al", 0.5308, 0.9802, 0.8423], ["O", 0.9568, 0.3794, 0.7805], ["Al", 0.4731, 0.6161, 0.6858], ["Al", 0.9033, 0.5581, 0.6586], ["O", 0.9902, 0.5122, 0.7063], ["Al", 0.0005, 0.518, 0.8577], ["Al", 0.0407, 0.9733, 0.8625], ["O", 0.4686, 0.8636, 0.8028], ["Al", 0.451, 0.2941, 0.9013], ["O", 0.2898, 0.2582, 0.9037], ["Al", 0.0859, 0.9206, 0.6795], ["O", 0.841, 0.0187, 0.5763], ["Al", 0.654, 0.6946, 0.6356], ["O", 0.4068, 0.433, 0.8773], ["O", 0.3417, 0.7885, 0.879], ["O", 0.2388, 0.7019, 0.4883], ["O", 0.9798, 0.1786, 0.6314], ["Al", 0.3621, 0.7588, 0.8264], ["O", 0.9256, 0.0745, 0.8827], ["O", 0.1749, 0.9262, 0.5378], ["O", 0.3744, 0.3972, 0.6076], ["Al", 0.794, 0.9209, 0.7008], ["O", 0.7018, 0.2394, 0.7976], ["O", 0.699, 0.9734, 0.6582], ["O", 0.8566, 0.2929, 0.5626], ["O", 0.2135, 0.5739, 0.6597], ["O", 0.5313, 0.0145, 0.4874], ["O", 0.1368, 0.8116, 0.6407], ["O", 0.0941, 0.015, 0.7358], ["O", 0.9628, 0.8003, 0.5626], ["Al", 0.5509, 0.3989, 0.709], ["O", 0.0459, 0.0946, 0.553], ["O", 0.8045, 0.5788, 0.7635], ["O", 0.1604, 0.0757, 0.8742], ["O", 0.6281, 0.6162, 0.4599], ["Al", 0.5275, 0.4417, 0.6105], ["Si", 0.7551, 0.3325, 0.672], ["O", 0.8149, 0.5625, 0.5487], ["O", 0.9548, 0.6114, 0.903], ["O", 0.9458, 0.1693, 0.7968], ["Al", 0.0691, 0.7263, 0.598], ["O", 0.1544, 0.3345, 0.6597], ["O", 0.5447, 0.9835, 0.7203], ["O", 0.9743, 0.2632, 0.9483], ["O", 0.8749, 0.3967, 0.6515], ["O", 0.6835, 0.3167, 0.5003], ["Al", 0.2329, 0.0817, 0.7151], ["O", 0.6205, 0.1315, 0.9984], ["O", 0.4995, 0.1351, 0.6413], ["Al", 0.1779, 0.5738, 0.5194], ["Si", 0.6882, 0.7696, 0.8726], ["O", 0.2108, 0.465, 0.7747], ["O", 0.6151, 0.4278, 0.5627], ["Al", 0.2573, 0.4299, 0.8969], ["O", 0.2254, 0.2098, 0.5872], ["Al", 0.4827, 0.9515, 0.5348], ["Al", 0.8019, 0.548, 0.9061], ["O", 0.7558, 0.0074, 0.9471], ["Al", 0.7237, 0.9449, 0.6015], ["Al", 0.9541, 0.5291, 0.7618], ["O", 0.8709, 0.3997, 0.4707], ["O", 0.1203, 0.0964, 0.454], ["O", 0.691, 0.6563, 0.9039], ["O", 0.7802, 0.2647, 0.8823], ["O", 0.1129, 0.6436, 0.9868], ["O", 0.2074, 0.2346, 0.8122], ["Al", 0.8472, 0.2692, 0.761], ["Si", 0.685, 0.2108, 0.8502], ["O", 0.4933, 0.2875, 0.9538], ["O", 0.0411, 0.5903, 0.8049], ["O", 0.248, 0.4442, 0.5316], ["O", 0.4579, 0.2704, 0.5402], ["Al", 0.4269, 0.976, 0.764], ["O", 0.7798, 0.466, 0.9523], ["O", 0.7517, 0.3573, 0.7237], ["Al", 0.9635, 0.0359, 0.7684], ["O", 0.1455, 0.1362, 0.9762], ["Si", 0.4598, 0.0281, 0.6097], ["Al", 0.5438, 0.232, 0.779], ["Al", 0.7863, 0.9985, 0.8945], ["O", 0.0661, 0.8486, 0.8914], ["O", 0.8362, 0.5063, 0.8509], ["O", 0.4618, 0.822, 0.9599], ["Al", 0.9274, 0.2359, 0.8965], ["O", 0.1722, 0.0607, 0.6627], ["Al", 0.0501, 0.2816, 0.8135], ["Al", 0.1396, 0.1911, 0.6323], ["O", 0.0242, 0.9327, 0.8064], ["O", 0.7633, 0.618, 0.6683], ["O", 0.6146, 0.6374, 0.9866], ["O", 0.5326, 0.5917, 0.6297], ["Al", 0.2119, 0.7151, 0.6807], ["O", 0.1273, 0.8015, 0.7203], ["O", 0.5489, 0.249, 0.8607], ["O", 0.4187, 0.8138, 0.5391], ["Al", 0.7318, 0.5736, 0.8146], ["O", 0.8182, 0.8435, 0.884], ["Al", 0.7862, 0.4133, 0.5402], ["Al", 0.0027, 0.9427, 0.5392], ["Al", 0.5988, 0.1035, 0.6841], ["Al", 0.7137, 0.6578, 0.7226], ["O", 0.4859, 0.4457, 0.4854], ["Al", 0.2236, 0.1241, 0.9237], ["O", 0.365, 0.7301, 0.697], ["O", 0.4013, 0.03, 0.8729], ["O", 0.8351, 0.0511, 0.7339], ["O", 0.2148, 0.7371, 0.7991], ["O", 0.2981, 0.9965, 0.947], ["O", 0.5532, 0.2376, 0.7222], ["O", 0.9571, 0.943, 0.4857], ["Al", 0.9169, 0.1589, 0.5774], ["O", 0.5831, 0.8702, 0.8807], ["O", 0.4092, 0.4569, 0.6899], ["Si", 0.5519, 0.3597, 0.5205], ["O", 0.6084, 0.4863, 0.8186], ["O", 0.6822, 0.0603, 0.8542], ["O", 0.6959, 0.7251, 0.8238], ["Al", 0.2837, 0.4387, 0.653], ["O", 0.7864, 0.7939, 0.729], ["O", 0.254, 0.2031, 0.5084], ["O", 0.3578, 0.8887, 0.4532], ["O", 0.9334, 0.9588, 0.671], ["O", 0.728, 0.7813, 0.5962], ["Al", 0.1535, 0.8747, 0.7728], ["Al", 0.9514, 0.7689, 0.912], ["O", 0.762, 0.7818, 0.5039], ["Al", 0.4556, 0.8685, 0.6882], ["O", 0.9299, 0.7926, 0.9665], ["O", 0.0173, 0.3408, 0.8651], ["O", 0.2409, 0.4676, 0.9488], ["O", 0.1727, 0.5191, 0.859], ["O", 0.5812, 0.9865, 0.5796], ["Al", 0.2675, 0.7958, 0.5351], ["Al", 0.2118, 0.0869, 0.5471], ["O", 0.5799, 0.7546, 0.6822], ["O", 0.0456, 0.55, 0.4905], ["O", 0.4338, 0.3495, 0.7871], ["O", 0.9807, 0.618, 0.619], ["Al", 0.2801, 0.0893, 0.836], ["O", 0.4838, 0.0942, 0.7977], ["O", 0.2667, 0.9817, 0.795], ["Al", 0.3961, 0.8912, 0.9145], ["Al", 0.3093, 0.3176, 0.5543], ["Al", 0.0142, 0.3633, 0.6842], ["O", 0.3733, 0.0432, 0.5667], ["O", 0.3305, 0.9563, 0.7189], ["O", 0.5837, 0.5546, 0.7236]]}, "definitions": "The barrier for holes is the channel's valence edge less the insulator's, and that for electrons is the insulator's conduction edge less the channel's. By our own rule, the glass's valence edge passes over one filled level for every 20 anions, which in oxides usually puts it 0.2 to 0.7 eV under the highest, and with nitrogen can put it further. Its conduction edge passes over up to as many empty levels that are spread over fewer than ten atoms.", "run_times": ["r²SCAN and HSE06 on the channel's crystal in our DFT code (8 atoms): 40 s on 16 vCPUs (AMD EPYC).", "melt, quench and vibrations of the glass with PET-MAD, 6 runs (125 atoms): 2,697 to 4,099 s each on 4 vCPUs (AMD EPYC).", "r²SCAN relaxation of the glass in our DFT code, 6 runs (125 atoms): 99 to 333 s each on 16 vCPUs (AMD EPYC, Intel Xeon).", "levels of the glass in our DFT code, once with HSE06 and twice with dielectric-dependent PBE0, 6 runs (125 atoms): 133 to 356 s each on 16 vCPUs (AMD EPYC, Intel Xeon).", "melt and quench of the insulator on the channel with PET-MAD, 10 runs (247 atoms): 710 to 1,237 s each on 16 vCPUs (AMD EPYC, Intel Xeon).", "r²SCAN relaxation of the stack in our DFT code, 10 runs (247 atoms): 106 to 240 s each on 16 vCPUs (AMD EPYC)."]}